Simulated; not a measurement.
{"formula": "IrSn4", "space_group": "P3_121", "property": "surface energy and work function", "of": {"face": "(0 0 0 1)", "termination": "half a plane of Sn, with Sn at 0.87 Å beneath it as cut"}, "method": {"name": "r²SCAN on a slab", "program": "dft", "known_error": "In our r²SCAN tests, work functions were 0.2 eV too low on average and up to 0.7 (37 faces of 16 crystals), and five elements' mean surface energies within 21% of measurement; compounds' are untested."}, "notes": ["The surface stress is rough: in our test on one face of a metal, it went from 0.8 to 1.9 N/m with the mesh and the thickness.", "The cut leaves half of one plane on each side, and a face that ends in a whole plane can have very different values.", "The cut breaks 19.7 Sn–Sn (2.98 to 3.37 Å) and 9.9 Ir–Sn (2.73 to 2.86 Å) bonds per nm², for the two new faces together.", "The slab is bare and stoichiometric. A learned potential (PET-OMat) chose its cut and starting positions, from which r²SCAN relaxed it. A reconstruction may have been missed, and no other thickness was tried.", "The values leave out spin–orbit coupling.", "The remaining notes are on the crystal's structure and ground state.", "r²SCAN puts grey tin, the reference for Sn, about 0.1 eV per atom too far below white tin, the metal (against the real difference in Mehl et al., arXiv:2010.07168). So a metal's formation energy can be about 0.1 eV too high for each Sn atom, as our fit to measured intermetallics also finds, with a wide scatter. That changes its energy above the hull only where elemental Sn is a competing phase."], "values": {"surface_energy_J_per_m2": 0.94, "work_function_eV": 4.42, "tensile_surface_stress_averaged_over_directions_N_per_m": 0.9, "outer_atoms_move_out_from_slab_middle_A": {"Sn": {"least": -0.23, "greatest": -0.04}}}, "structure": {"cell": {"a": 6.848, "c": 8.618}, "sites": [["Ir", "3a", 0.3117, 0, "1/3"], ["Sn", "3b", 0.0842, 0, "5/6"], ["Sn", "3b", 0.629, 0, "5/6"], ["Sn", "6c", 0.234, 0.4951, 0.9345]], "relaxed_in": "r²SCAN", "starting_structure": "a calculated one from the Materials Cloud three-dimensional crystals database, as copied in the data set Massive Atomic Diversity", "slab": {"atoms": 60, "thickness_A": 17.2, "surface_cell": {"a": 6.85, "b": 11.86, "gamma": 90.0}}}, "ground_state": {"method": "r²SCAN", "program": "dft", "energy_above_hull_meV_per_atom": 13, "magnetic_order": "none"}, "notes_on_the_results": {"notes": ["Another cut of this face gives 0.98 J/m², as the mean of its two sides."]}, "run_times": {"this_property": ["The learned potential PET-OMat, first guess at the structure, which DFT may not use (15 atoms): 7 s on 4 vCPUs (AMD EPYC).", "The learned potential PET-OMat, screening and relaxations of candidate slabs, 3 runs (at most 112 atoms): from 63 s (1 face) to 4.3 min (12 faces) on 16 vCPUs, summing to 6.5 min.", "r²SCAN relaxation in a fixed cell, 7 runs (cell with vacuum): from 7.5 min (30 atoms, 36 k-points, 8 steps) to 56 min (60 atoms, 24 k-points, 9 steps) on 16 vCPUs, summing to 3.1 h.", "r²SCAN single point, 11 runs: from 18 s (15 atoms, 8×8×8 k-mesh) to 9.1 min (60 atoms, 40 k-points, cell with vacuum) on 16 vCPUs, summing to 41 min.", "Together these used 62 vCPU-hours.", "These runs were for 7 cuts of its faces together."]}}